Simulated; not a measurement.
{"formula": "TmCuSn", "space_group": "P6_3/mmc", "property": "Bader charges", "method": {"name": "r²SCAN, with Bader's analysis of the density", "program": "our DFT code", "known_error": "In our tests on ten compounds of lanthanides with 4f in the core, our DFT code's charge on the lanthanide was 0.03 to 0.08 e higher than VASP's, and no other element's differed by more."}, "notes": ["A Bader charge is not an oxidation state: in a salt it's usually smaller, and in an alloy it also counts how the atoms share the space.", "Our own script averages the atoms' charges, and gives any maximum of the density on a bond between two like atoms of a non-metal or metalloid to those atoms.", "Electrons between the atoms, as in an electride, count as an atom's unless the density has a maximum there.", "The values leave out spin–orbit coupling.", "The remaining notes are on the crystal's structure and ground state.", "A real form can lie above another if it is made at high pressure or temperature. DFT can also misrank two forms, as r²SCAN puts rutile above anatase, and hcp Co above bcc.", "Tm is calculated as trivalent, with its 4f electrons held in the core, so their moment and levels are left out. Its PAW file is pslibrary's, regenerated with an added f projector that was set by agreement with VASP.", "The ground state's values with spin–orbit coupling are our DFT code's without it, plus the changes that VASP finds in r²SCAN, since our DFT code can't add it with our PAW files that hold 4f electrons in the core."], "structure": {"cell": {"a": 4.448, "c": 7.311}, "sites": [["Tm", "2a", 0, 0, 0], ["Cu", "2c", "1/3", "2/3", 0.25], ["Sn", "2d", "1/3", "2/3", 0.75]], "relaxed_in": "r²SCAN", "starting_structure": "a calculated one from the Materials Project"}, "values": {"mean_charges_e": {"Tm": 1.58, "Cu": -0.55, "Sn": -1.03}, "mean_basin_volumes_Å3": {"Tm": 16.5, "Cu": 17.8, "Sn": 28.4}}, "ground_state": {"method": "r²SCAN", "program": "our DFT code", "energy_above_hull_meV_per_atom": 87, "magnetic_order_without_4f_moments": "none"}, "notes_on_the_results": {"notes": ["The remaining notes are on the crystal's structure and ground state.", "The crystal lies 87 meV per atom above another structure of this formula, one built by analogy with a form of TmAuSn, in space group F-43m."]}, "run_times": {"this_property": ["Our DFT code, r²SCAN single point with Bader charges (6 atoms, 847 k-points): 15 s on 4 vCPUs (AMD EPYC)."]}}